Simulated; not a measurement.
{"formula": "Ba2Ni7F18", "space_group": "P-1", "property": "dielectric response", "method": {"name": "r²SCAN+U (U = 2.4 eV on Ni) finite displacements for the vibrations and the Born charges, by forces and Berry phases, and HSE06 perturbation theory for the electronic permittivity, at 0 K, in its magnetic order", "program": "dft", "known_error": "In our tests of this method on magnetic insulators in which HSE06 gave a value, most of them with a U, the electronic permittivity was typically 5% from the measured one (12 crystals, whose mean errors reached 10%), and the static one typically 7% (15, many measured at room temperature, whose mean errors reached 21%)."}, "notes": ["Perturbation theory here doesn't take r²SCAN with spin, so the electronic permittivity is HSE06's, on the same structure.", "The indices and the reflectance, at normal incidence, hold well below the gap and above the vibrations, and the polarisability is by Clausius and Mossotti's relation. A single permittivity is a mean over directions, and the single index and the reflectance follow from the mean electronic permittivity. The principal indices are listed lowest first, and the birefringence is their spread.", "Tensors have x along a and y in the plane of a and b, and a Born tensor is that of the atom at its site's listed position, with a row for each direction of the field. An element's sites are numbered in the structure's order.", "The listed frequencies are harmonic, at Γ and transverse, with each degenerate set given once. Stability away from Γ wasn't calculated.", "The remaining notes are on the crystal's structure and ground state.", "In our tests on five chlorides and bromides, the gap in r²SCAN with a U was up to 1.5 eV too narrow. We have tested no fluoride, whose gap may be several eV too narrow.", "r²SCAN+U can choose the wrong magnetic order, or give one to a crystal that really has none."], "values": {"static_permittivity": 6.91, "electronic_permittivity": 2.44, "ionic_permittivity": 4.46, "refractive_index": 1.56, "principal_refractive_indices": [1.553, 1.564, 1.573], "birefringence": 0.02, "reflectance_below_the_gap": 0.048, "electronic_polarisability_Å3_per_formula_unit": 25.8, "static_permittivity_tensor": [[6.66, 0.11, -0.29], [0.11, 7.05, -0.26], [-0.29, -0.26, 7.01]], "electronic_permittivity_tensor": [[2.46, 0.01, -0.02], [0.01, 2.44, 0.01], [-0.02, 0.01, 2.44]], "born_charges_e": [{"site": "Ba", "mean": 2.71, "tensor": [[2.74, 0.01, 0.03], [0.03, 2.67, 0.07], [0.05, 0.04, 2.73]]}, {"site": "Ni1", "mean": 2.13, "tensor": [[2.04, -0.12, -0.13], [-0.17, 2.17, 0.07], [-0.22, -0.11, 2.18]]}, {"site": "Ni2", "mean": 2.05, "tensor": [[2.18, 0.1, -0.16], [0.04, 1.97, 0.03], [-0.11, 0.06, 2.0]]}, {"site": "Ni3", "mean": 2.14, "tensor": [[2.09, -0.04, 0], [-0.02, 2.17, -0.03], [-0.03, -0.04, 2.15]]}, {"site": "Ni4", "mean": 2.1, "tensor": [[2.09, 0.04, -0.1], [0.08, 2.15, 0.01], [-0.1, 0.11, 2.05]]}, {"site": "F1", "mean": -1.14, "tensor": [[-0.93, 0.02, 0.07], [0.03, -1.36, 0.24], [0.06, 0.28, -1.13]]}, {"site": "F2", "mean": -1.1, "tensor": [[-1.35, -0.22, -0.13], [-0.2, -0.77, -0.26], [-0.12, -0.25, -1.16]]}, {"site": "F3", "mean": -1.13, "tensor": [[-1.0, 0.19, 0.04], [0.16, -1.43, 0.08], [0.05, 0.05, -0.97]]}, {"site": "F4", "mean": -1.08, "tensor": [[-1.05, -0.18, -0.11], [-0.17, -0.79, -0.25], [-0.09, -0.25, -1.4]]}, {"site": "F5", "mean": -1.15, "tensor": [[-1.28, -0.07, 0.09], [-0.07, -0.98, -0.02], [0.09, 0.03, -1.2]]}, {"site": "F6", "mean": -1.12, "tensor": [[-0.95, 0.16, 0.1], [0.19, -1.36, 0.21], [0.09, 0.19, -1.06]]}, {"site": "F7", "mean": -1.09, "tensor": [[-0.96, -0.04, 0.1], [-0.06, -1.14, 0.02], [0.1, -0.01, -1.18]]}, {"site": "F8", "mean": -1.12, "tensor": [[-1.16, -0.09, 0.02], [-0.11, -1.05, 0.1], [0.01, 0.08, -1.15]]}, {"site": "F9", "mean": -1.12, "tensor": [[-1.45, 0.19, 0.12], [0.18, -1.15, -0.23], [0.11, -0.23, -0.76]]}], "infrared_active_frequencies_cm-1": [88, 96, 106, 131, 139, 144, 157, 161, 170, 179, 183, 197, 202, 207, 220, 228, 230, 240, 264, 270, 294, 303, 312, 327, 335, 338, 340, 352, 363, 375, 384, 387, 399, 427, 440, 450, 474, 497, 516], "permittivity_that_each_adds": [0.79, 0.58, 0.59, 0.0, 0.05, 0.08, 0.06, 0.03, 0.06, 0.05, 0.06, 0.07, 0.01, 0.05, 0.07, 0.06, 0.05, 0.09, 0.03, 0.08, 0.07, 0.05, 0.11, 0.1, 0.17, 0.06, 0.02, 0.24, 0.06, 0.06, 0.2, 0.06, 0.02, 0.14, 0.08, 0.09, 0.01, 0.02, 0.05], "other_optical_frequencies_cm-1": [77, 84, 99, 110, 118, 125, 140, 149, 162, 164, 172, 178, 194, 199, 206, 215, 232, 241, 257, 265, 279, 290, 294, 313, 329, 330, 346, 350, 356, 371, 375, 394, 409, 416, 431, 448, 486, 487, 531], "highest_polar_longitudinal_frequency_cm-1": 550}, "structure": {"cell": {"a": 6.922, "b": 7.225, "c": 7.446, "alpha": 94.44, "beta": 93.24, "gamma": 115.76}, "sites": [["Ba", "2i", 0.3132, 0.6928, 0.1339], ["Ni", "1a", 0, 0, 0], ["Ni", "2i", 0.1818, 0.3848, 0.6962], ["Ni", "2i", 0.1903, 0.8769, 0.6823], ["Ni", "2i", 0.3948, 0.2786, 0.3825], ["F", "2i", 0.0807, 0.2833, 0.929], ["F", "2i", 0.0964, 0.1249, 0.2602], ["F", "2i", 0.0986, 0.6055, 0.7796], ["F", "2i", 0.1084, 0.7717, 0.4257], ["F", "2i", 0.283, 0.0077, 0.9436], ["F", "2i", 0.2953, 0.1754, 0.6212], ["F", "2i", 0.318, 0.5128, 0.4727], ["F", "2i", 0.4802, 0.5615, 0.8232], ["F", "2i", 0.4957, 0.9224, 0.6812]], "relaxed_in": "r²SCAN+U (U = 2.4 eV on Ni)", "starting_structure": "a measured one from the Crystallography Open Database"}, "ground_state": {"method": "r²SCAN+U", "program": "dft", "energy_above_hull_meV_per_atom": 0, "magnetic_order": "ferrimagnetic"}, "notes_on_the_results": {"notes": ["Of the 4.46 that the ions add to the mean permittivity, 0.79 comes from the vibration at 88 cm⁻¹ (kinetic energy 69% Ba, 17% Ni and 14% F), 0.59 from that at 106 cm⁻¹ (66% Ba, 18% Ni and 16% F) and 0.58 from that at 96 cm⁻¹ (66% Ba, 21% Ni and 13% F). The polar vibrations' mean frequency, weighted by what each adds and taken over inverse squares, is 132 cm⁻¹.", "The lowest optical vibration's kinetic energy is 90% Ba, and the highest one's 91% F.", "The structure's symmetry forbids piezoelectricity.", "For comparison, the crystal was relaxed again and calculated wholly in PBEsol, with a U of 6.2 eV on Ni. Its volume there is 0.2% smaller. That gives a mean electronic permittivity of 2.66 and a static one of 7.93, with the lowest vibration at 69 cm⁻¹. That relaxation, and any run in PBEsol with phonons or Berry phases, count in this record's times, but not in its values."]}, "run_times": {"this_property": ["r²SCAN+U finite-difference Γ-point phonons with their ground state (27 atoms, 36 k-points, spin-polarised): 72 min on 16 vCPUs (AMD EPYC).", "r²SCAN+U single point with Berry-phase polarisation, 82 runs (27 atoms, 48 k-points, spin-polarised): 2.4 to 7.0 min each on 16 vCPUs (AMD EPYC), summing to 4.3 h.", "HSE06 single point (27 atoms, 8 k-points, spin-polarised): 42 s on 16 vCPUs (AMD EPYC).", "HSE06 DFPT permittivity and Born charges with their ground state (27 atoms, 8 k-points, spin-polarised): 23 min on 16 vCPUs (AMD EPYC).", "PBEsol+U single point, 2 runs (27 atoms, spin-polarised): 14 s (36 k-points) and 35 s (120 k-points) on 16 vCPUs (AMD EPYC).", "PBEsol+U relaxation (27 atoms, 36 k-points, spin-polarised, 4 steps): 23 s on 16 vCPUs (AMD EPYC).", "PBEsol+U single point with band energies, 2 runs (27 atoms, 120 k-points, spin-polarised): 63 s (bands at 82 k-points) and 69 s (bands at 142 k-points) on 16 vCPUs (AMD EPYC).", "PBEsol+U DFPT Γ-point phonons, permittivity and Born charges with their ground state (27 atoms, 36 k-points, spin-polarised): 69 min on 16 vCPUs (AMD EPYC).", "Together these used 113 vCPU-hours."]}}